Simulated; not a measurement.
{"formula": "Sr2V2O7", "space_group": "P-1", "property": "spin–orbit splittings at the band edges", "method": {"name": "r²SCAN with spin–orbit coupling", "program": "dft", "known_error": "In our tests on 11 semiconductors with no atom heavier than tellurium, r²SCAN's split-off energies were typically 5% under the measured ones (in Carrier and Wei, arXiv:cond-mat/0403409), while its gaps are usually too narrow, and its spin splittings have had only one test against measurement (Sakano et al., arXiv:1205.3005)."}, "notes": ["The bands, and so the gap, were made self-consistent with spin–orbit coupling, with no atom moved.", "The crystal has an inversion, which with time reversal keeps every level twofold, so no band's spins are split.", "Coordinates of k are in the reciprocal axes of the conventional cell.", "The remaining notes are on the crystal's structure and ground state.", "A crystal with this formula and space group has been made, but this one began from another, predicted structure, and needn't have the same arrangement of atoms.", "In our tests on thirteen oxides of pentavalent V, the gap in r²SCAN was from 13% narrower than the measured one to 30% wider, and more often wider."], "caution": "The crystal's structure or ground state is in some doubt; see the notes after the results.", "structure": {"cell": {"a": 6.844, "b": 7.13, "c": 7.233, "alpha": 88.55, "beta": 63.9, "gamma": 84.57}, "sites": [["Sr", "2i", 0.2142, 0.4235, 0.2256], ["Sr", "2i", 0.2486, 0.8496, 0.8225], ["V", "2i", 0.2193, 0.9405, 0.3467], ["V", "2i", 0.3191, 0.3382, 0.7292], ["O", "2i", 0.0319, 0.9031, 0.6233], ["O", "2i", 0.1496, 0.212, 0.9305], ["O", "2i", 0.1827, 0.4378, 0.599], ["O", "2i", 0.2351, 0.7798, 0.1798], ["O", "2i", 0.3848, 0.1087, 0.2311], ["O", "2i", 0.3891, 0.5122, 0.8412], ["O", "2i", 0.448, 0.8088, 0.4254]], "relaxed_in": "r²SCAN", "starting_structure": "a guess, made by putting other elements into another crystal's structure, and relaxing or resizing it with learned potentials"}, "values": {"r²SCAN_gap_without_the_coupling_eV": 3.21, "r²SCAN_gap_with_the_coupling_eV": 3.21, "valence_top_at": "zone-boundary point k = (0, 0.5, −0.5)", "conduction_bottom_at": "zone-boundary point k = (0.5, 0.5, 0)", "valence_spin_splitting_meV": 0, "valence_spin_splitting_coefficient_α_eV_Å": 0, "conduction_spin_splitting_meV": 0, "conduction_spin_splitting_coefficient_α_eV_Å": 0}, "ground_state": {"method": "r²SCAN", "program": "dft", "energy_above_hull_meV_per_atom": 14, "magnetic_order": "none"}, "notes_on_the_results": {"notes": ["Without the coupling, neither edge is a threefold level that lies clear of the other bands, so no split-off energy is given.", "The remaining notes are on the crystal's structure and ground state.", "The crystal lies 14 meV per atom above another structure of this formula, in space group P4_1."]}, "run_times": {"this_property": ["r²SCAN+SOC single point with band energies (22 atoms, 36 k-points, with a search for the band edges over many further k-points): 24 s on 16 vCPUs (AMD EPYC)."]}}